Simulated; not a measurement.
{"material": "Co(0001) on Sr-ended SrHfO₃(101) (orthorhombic perovskite structure)", "family": "metal films on oxides and halides", "design": {"metal": "Co(0001)", "substrate": "SrHfO3(101):Sr"}, "interface": "Co(0001) on Sr-ended SrHfO₃(101) (orthorhombic perovskite structure)", "metal_structure": "hcp", "model": "A clean film on a clean face, at 0 K. It is strained to a common cell with at least six of its atoms to a layer, and never to a smaller one or a multiple of that, even where the two lattices match, so it usually meets the face at many different sites. The work of adhesion is the work to part them, or twice the metal's surface energy if that is less. The contact angle follows from it by the Young–Dupré equation.", "method": "r²SCAN+rVV10 with PAW at 450 eV, in the DFT code. The learned potential PET-MAD searched for the face's reconstruction and the film's placing, and DFT relaxed the lowest that it found, with the ceramic's lower half held and the film's outer layers rigid. There is no dipole correction. Each material's crystal and surface energy, and an insulator's band edges, were calculated once beforehand, and aren't among this design's timed runs.", "check_against_measurements": {"summary": "The work of adhesion was compared with published wetting, mostly read at second hand (Harding 1970, Ogino 1973, Li 1992, Gladkikh 2015, and others). Nearly all is of liquid drops, whose works were divided by 0.78, the median ratio of the liquids' measured tensions to the calculated surface energies. On 46 pairs, changes were 0.73 J/m² off, against 0.84 for predicting none, but changes of substrate alone were no better than predicting none, and Fe, Co and Ni on silica came out about 1 J/m² too low. So the least change is supported only for a change of metal. A single contact angle, fitted to all pairs, does better, at 0.60. Pairs that reacted in the laboratory were left out, though some are allowed here, such as Ti on MgO. The angle was not scored, and the height and the barrier are unchecked. Three pairs that were found later, on Y₂O₃ and BaTiO₃, were missed by 0.4 to 0.6 J/m², and leave those figures nearly as they are. Only 16 of the listed crystals were compared, so the rest are unchecked, as are films of Sb, Bi and compounds.", "properties": {"work of adhesion": {"bar": "missed, with an error in a change of 0.73 J/m² where at most 0.45 was allowed, and 73% of signs right where 80% were needed", "least_change_taken_as_resolved": "0.8 J/m²"}}, "failed": {"a work of adhesion's change between two substrates": "an error in a change of 0.68 J/m², against a bar of 0.45 and 0.60 for predicting no change"}}, "known_limit": "The work to part is the strained film's, while the metal's surface energy is the unstrained one. The contact angle, the cap on the work of adhesion and any interface energy therefore mix the two, and may be biased where the strain changes the film's area by over 5%, as it does in this cell. The size of that bias wasn't calculated.", "warnings": ["This face's ending names its highest atoms, or an ionic crystal's highest cation, which needn't make up its whole outer plane.", "The pair was screened for reactions by a potential with no spin, which can miss this metal's."], "caution": "Some of these results are doubtful; see the notes after them.", "work_of_adhesion_J_per_m2": 1.54, "work_to_part_J_per_m2": 1.54, "work_to_part_before_sides_relax_J_per_m2": 2.3, "work_to_part_by_PET_MAD_J_per_m2": 1.32, "given_back_as_sides_relax_J_per_m2": {"film": 0.64, "ceramic": 0.12}, "contact_angle_degrees": 113, "metal_surface_energy_J_per_m2": 2.55, "ceramic_surface_energy_mean_of_both_faces_J_per_m2": 1.5, "first_layer_above_highest_ceramic_atom_angstrom": 2.52, "first_layer_to_nearest_ceramic_atom": {"Co–O": {"least_angstrom": 1.91, "mean_angstrom": 3.1, "film_atoms": 28, "film_atoms_near_the_least": 8, "near_means_within_angstrom": 0.35}, "Co–Hf": {"least_angstrom": 3.93, "mean_angstrom": 4.94, "film_atoms": 28, "film_atoms_near_the_least": 8, "near_means_within_angstrom": 0.35}, "Co–Sr": {"least_angstrom": 3.0, "mean_angstrom": 3.3, "film_atoms": 28, "film_atoms_near_the_least": 15, "near_means_within_angstrom": 0.35}}, "in_the_top_angstrom_of_a_cell_of_the_bare_face": "4 O and 4 Sr", "area_angstrom2": 132.8, "film_principal_strains": [-0.0466, -0.0544], "angle_as_laid_between_film_shortest_in_plane_bond_and_face_shortest_repeat_degrees": 0.0, "k_mesh": [3, 2, 1], "electron_barrier_with_HSE06_edges_eV": 2.2, "ceramic_HSE06_gap_on_its_mesh_eV": 5.88, "barrier_range_over_the_middle_atoms_eV": 0.46, "barrier_definition": "The bulk's HSE06 conduction edge, lined up on the electrostatic potential at the slab's middle atoms, less the slab's r²SCAN+rVV10 Fermi level. The range is the span of those atoms' line-ups. That span is between single sites of a thin, relaxed slab, and isn't the mean's error. In 173 test designs the innermost atoms alone moved the mean by at most about 0.25 eV.", "bulk_HSE06_and_r2SCAN_edges_seconds_on_16_CPUs": 79, "crystals": ["SrHfO₃ is indexed in Pnma, with a = 5.781 Å, b = 8.139 Å, c = 5.754 Å, as DFT relaxed it. It started from the Materials Project's entry mp-3378, which PET-MAD relaxed first."], "structure_relaxed_by_PET_MAD": {"cell_angstrom": [[0.0, 8.139, 0.0], [-16.313, 0.0, 0.0], [0.0, 0.0, 30.109]], "elements": ["O", "O", "O", "O", "O", "O", "O", "O", "Hf", "Hf", "Hf", "Hf", "Hf", "Hf", "Hf", "Hf", "O", "O", "O", "O", "O", "O", "O", "O", "Sr", "Sr", "Sr", "Sr", "O", "O", "O", "O", "O", "O", "O", "O", "Sr", "Sr", "Sr", "Sr", "O", "O", "O", "O", "O", "O", "O", "O", "Hf", "Hf", "Hf", "Hf", "Hf", "Hf", "Hf", "Hf", "O", "O", "O", "O", "O", "O", "O", "O", "Sr", "Sr", "Sr", "Sr", "O", "O", "O", "O", "O", "O", "O", "O", "Sr", "Sr", "Sr", "Sr", "O", "O", "O", "O", "O", "O", "O", "O", "Hf", "Hf", "Hf", "Hf", "Hf", "Hf", "Hf", "Hf", "O", "O", "O", "O", "O", "O", "O", "O", "Sr", "Sr", "Sr", "Sr", "O", "O", "O", "O", "O", "O", "O", "O", "Sr", "Sr", "Sr", "Sr", "Co", "Co", "Co", "Co", "Co", "Co", "Co", "Co", "Co", "Co", "Co", "Co", "Co", "Co", "Co", "Co", "Co", "Co", "Co", "Co", "Co", "Co", "Co", "Co", "Co", "Co", "Co", "Co", "Co", "Co", "Co", "Co", "Co", "Co", "Co", "Co", "Co", "Co", "Co", "Co", "Co", "Co", "Co", "Co", "Co", "Co", "Co", "Co", "Co", "Co", "Co", "Co", "Co", "Co", "Co", "Co", "Co", "Co", "Co", "Co", "Co", "Co", "Co", "Co", "Co", "Co", "Co", "Co", "Co", "Co", "Co", "Co", "Co", "Co", "Co", "Co", "Co", "Co", "Co", "Co", "Co", "Co", "Co", "Co", "Co", "Co", "Co", "Co", "Co", "Co", "Co", "Co", "Co", "Co", "Co", "Co", "Co", "Co", "Co", "Co", "Co", "Co", "Co", "Co", "Co", "Co", "Co", "Co", "Co", "Co", "Co", "Co"], "positions_angstrom": [[-6.122, 2.038, 5.5], [-14.279, 2.038, 5.5], [-4.033, 4.129, 5.71], [-12.189, 4.129, 5.71], [-4.033, 8.087, 5.711], [-12.189, 8.087, 5.711], [-1.865, 6.107, 5.634], [-10.022, 6.107, 5.634], [-6.05, 0.064, 5.914], [-14.206, 0.064, 5.914], [-2.015, 8.111, 5.94], [-10.172, 8.111, 5.94], [-2.015, 4.103, 5.939], [-10.172, 4.103, 5.939], [-6.05, 4.012, 5.914], [-14.206, 4.012, 5.914], [-2.011, 2.037, 6.118], [-10.167, 2.037, 6.118], [-8.111, 0.047, 6.132], [-16.268, 0.047, 6.132], [-8.111, 4.029, 6.132], [-16.268, 4.029, 6.132], [-6.13, 6.108, 6.062], [-14.287, 6.108, 6.062], [-4.105, 6.106, 7.646], [-12.262, 6.106, 7.646], [-16.299, 6.106, 7.68], [-8.143, 6.106, 7.68], [-5.843, 3.756, 7.849], [-13.999, 3.756, 7.849], [-5.844, 0.319, 7.849], [-14.0, 0.319, 7.849], [-2.254, 7.852, 7.866], [-10.41, 7.852, 7.866], [-2.255, 4.36, 7.866], [-10.411, 4.36, 7.866], [-8.049, 2.038, 7.774], [-16.205, 2.038, 7.774], [-3.907, 2.037, 7.86], [-12.064, 2.037, 7.86], [-1.764, 2.035, 9.518], [-9.921, 2.035, 9.518], [-8.105, 4.385, 9.659], [-16.262, 4.385, 9.659], [-8.106, 7.824, 9.66], [-16.262, 7.824, 9.66], [-5.722, 6.105, 9.631], [-13.878, 6.105, 9.631], [-1.977, 0.008, 9.923], [-10.134, 0.008, 9.923], [-6.075, 0.005, 9.916], [-14.231, 0.005, 9.916], [-6.074, 4.066, 9.916], [-14.231, 4.066, 9.916], [-1.978, 4.063, 9.923], [-10.134, 4.063, 9.923], [-6.416, 2.035, 10.115], [-14.573, 2.035, 10.115], [-4.029, 0.302, 10.154], [-12.185, 0.302, 10.154], [-4.029, 3.768, 10.154], [-12.185, 3.768, 10.154], [-2.215, 6.104, 10.237], [-10.372, 6.104, 10.237], [-0.018, 6.107, 11.811], [-8.172, 6.101, 11.815], [-4.156, 6.102, 11.796], [-12.288, 6.11, 11.875], [-1.701, 3.784, 11.933], [-9.912, 3.783, 11.968], [-1.693, 0.273, 11.934], [-9.913, 0.303, 11.967], [-6.311, 7.856, 11.938], [-14.418, 7.86, 11.974], [-6.309, 4.34, 11.938], [-14.413, 4.365, 11.971], [-3.912, 2.033, 11.976], [-12.071, 2.039, 12.006], [-8.02, 2.039, 12.052], [-16.18, 2.036, 12.066], [-5.774, 2.027, 13.728], [-13.949, 2.046, 13.754], [-4.003, 4.35, 13.642], [-12.157, 4.381, 13.89], [-4.004, 7.853, 13.638], [-12.159, 7.848, 13.888], [-1.643, 6.098, 13.808], [-9.784, 6.116, 13.798], [-6.034, 8.117, 13.993], [-14.224, 8.131, 14.053], [-6.033, 4.075, 13.995], [-14.223, 4.1, 14.048], [-1.988, -0.011, 13.981], [-10.109, 0.016, 14.038], [-1.987, 4.067, 13.98], [-10.108, 4.077, 14.042], [-2.252, 2.027, 14.088], [-10.452, 2.047, 14.202], [-8.055, 0.317, 14.184], [-16.261, 0.275, 14.203], [-8.057, 3.756, 14.175], [-16.259, 3.798, 14.184], [-6.286, 6.096, 14.242], [-14.448, 6.116, 14.334], [-4.083, 6.079, 15.772], [-12.181, 6.12, 15.947], [-0.118, 6.119, 15.93], [-8.18, 6.128, 15.918], [-5.689, 3.892, 16.02], [-14.141, 3.862, 16.09], [-5.688, 0.116, 16.022], [-14.133, 0.253, 16.094], [-2.291, 7.956, 16.011], [-10.121, 7.96, 16.081], [-2.28, 4.194, 16.014], [-10.117, 4.296, 16.084], [-7.977, 2.048, 15.992], [-16.223, 2.054, 15.979], [-3.997, 2.004, 15.843], [-12.239, 2.052, 15.987], [-3.99, 13.917, 18.65], [-3.985, 9.824, 18.674], [-5.331, 8.094, 17.897], [-6.28, 14.242, 18.672], [-5.314, 12.122, 17.898], [-6.278, 10.17, 18.713], [-7.56, 8.206, 18.633], [-8.686, 14.291, 18.755], [-7.542, 12.277, 18.634], [-8.694, 10.229, 18.747], [-9.897, 8.148, 17.938], [-10.959, 14.307, 18.734], [-9.896, 12.28, 17.95], [-10.947, 10.236, 18.711], [-12.14, 8.23, 18.666], [-13.345, 14.308, 18.714], [-12.152, 12.299, 18.666], [-13.336, 10.239, 18.755], [-14.403, 8.209, 17.953], [-15.599, 14.297, 18.723], [-14.4, 12.215, 17.94], [-15.606, 10.216, 18.762], [-16.759, 8.207, 18.63], [-18.008, 14.24, 18.716], [-16.732, 12.276, 18.633], [-18.023, 10.179, 18.684], [-2.678, 8.031, 17.886], [-2.647, 12.179, 17.884], [-3.984, 7.704, 19.981], [-3.987, 11.774, 19.97], [-5.129, 9.655, 20.677], [-6.27, 7.598, 20.546], [-5.132, 13.727, 20.664], [-6.269, 11.668, 20.564], [-7.471, 9.613, 20.633], [-8.646, 7.583, 20.6], [-7.464, 13.685, 20.628], [-8.645, 11.655, 20.592], [-9.814, 9.594, 20.644], [-10.962, 7.578, 20.594], [-9.814, 13.664, 20.652], [-10.958, 11.648, 20.579], [-12.14, 9.604, 20.634], [-13.329, 7.578, 20.584], [-12.149, 13.675, 20.631], [-13.325, 11.65, 20.603], [-14.478, 9.595, 20.66], [-15.641, 7.584, 20.58], [-14.479, 13.664, 20.638], [-15.642, 11.652, 20.6], [-16.827, 9.614, 20.63], [-18.016, 7.596, 20.571], [-16.816, 13.684, 20.629], [-18.017, 11.669, 20.555], [-2.843, 9.657, 20.673], [-2.849, 13.723, 20.673], [-3.988, 14.371, 22.605], [-3.988, 10.301, 22.605], [-5.153, 8.267, 22.605], [-6.318, 14.371, 22.605], [-5.153, 12.336, 22.605], [-6.318, 10.301, 22.605], [-7.483, 8.267, 22.605], [-8.649, 14.371, 22.605], [-7.483, 12.336, 22.605], [-8.649, 10.301, 22.605], [-9.814, 8.267, 22.605], [-10.979, 14.371, 22.605], [-9.814, 12.336, 22.605], [-10.979, 10.301, 22.605], [-12.144, 8.267, 22.605], [-13.309, 14.371, 22.605], [-12.144, 12.336, 22.605], [-13.309, 10.301, 22.605], [-14.474, 8.267, 22.605], [-15.64, 14.371, 22.605], [-14.474, 12.336, 22.605], [-15.64, 10.301, 22.605], [-16.805, 8.267, 22.605], [-17.97, 14.371, 22.605], [-16.805, 12.336, 22.605], [-17.97, 10.301, 22.605], [-2.823, 8.267, 22.605], [-2.823, 12.336, 22.605], [-3.988, 7.588, 24.609], [-3.988, 11.658, 24.609], [-5.153, 9.623, 24.609], [-6.318, 7.588, 24.609], [-5.153, 13.693, 24.609], [-6.318, 11.658, 24.609], [-7.483, 9.623, 24.609], [-8.649, 7.588, 24.609], [-7.483, 13.693, 24.609], [-8.649, 11.658, 24.609], [-9.814, 9.623, 24.609], [-10.979, 7.588, 24.609], [-9.814, 13.693, 24.609], [-10.979, 11.658, 24.609], [-12.144, 9.623, 24.609], [-13.309, 7.588, 24.609], [-12.144, 13.693, 24.609], [-13.309, 11.658, 24.609], [-14.474, 9.623, 24.609], [-15.64, 7.588, 24.609], [-14.474, 13.693, 24.609], [-15.64, 11.658, 24.609], [-16.805, 9.623, 24.609], [-17.97, 7.588, 24.609], [-16.805, 13.693, 24.609], [-17.97, 11.658, 24.609], [-2.823, 9.623, 24.609], [-2.823, 13.693, 24.609]]}, "structure_relaxed_by_DFT": {"cell_angstrom": [[0.0, 8.139, 0.0], [-16.313, 0.0, 0.0], [0.0, 0.0, 30.109]], "elements": ["O", "O", "O", "O", "O", "O", "O", "O", "Hf", "Hf", "Hf", "Hf", "Hf", "Hf", "Hf", "Hf", "O", "O", "O", "O", "O", "O", "O", "O", "Sr", "Sr", "Sr", "Sr", "O", "O", "O", "O", "O", "O", "O", "O", "Sr", "Sr", "Sr", "Sr", "O", "O", "O", "O", "O", "O", "O", "O", "Hf", "Hf", "Hf", "Hf", "Hf", "Hf", "Hf", "Hf", "O", "O", "O", "O", "O", "O", "O", "O", "Sr", "Sr", "Sr", "Sr", "O", "O", "O", "O", "O", "O", "O", "O", "Sr", "Sr", "Sr", "Sr", "O", "O", "O", "O", "O", "O", "O", "O", "Hf", "Hf", "Hf", "Hf", "Hf", "Hf", "Hf", "Hf", "O", "O", "O", "O", "O", "O", "O", "O", "Sr", "Sr", "Sr", "Sr", "O", "O", "O", "O", "O", "O", "O", "O", "Sr", "Sr", "Sr", "Sr", "Co", "Co", "Co", "Co", "Co", "Co", "Co", "Co", "Co", "Co", "Co", "Co", "Co", "Co", "Co", "Co", "Co", "Co", "Co", "Co", "Co", "Co", "Co", "Co", "Co", "Co", "Co", "Co", "Co", "Co", "Co", "Co", "Co", "Co", "Co", "Co", "Co", "Co", "Co", "Co", "Co", "Co", "Co", "Co", "Co", "Co", "Co", "Co", "Co", "Co", "Co", "Co", "Co", "Co", "Co", "Co", "Co", "Co", "Co", "Co", "Co", "Co", "Co", "Co", "Co", "Co", "Co", "Co", "Co", "Co", "Co", "Co", "Co", "Co", "Co", "Co", "Co", "Co", "Co", "Co", "Co", "Co", "Co", "Co", "Co", "Co", "Co", "Co", "Co", "Co", "Co", "Co", "Co", "Co", "Co", "Co", "Co", "Co", "Co", "Co", "Co", "Co", "Co", "Co", "Co", "Co", "Co", "Co", "Co", "Co", "Co", "Co"], "positions_angstrom": [[-6.122, 2.038, 5.5], [-14.279, 2.038, 5.5], [-4.033, 4.129, 5.71], [-12.189, 4.129, 5.71], [-4.033, 8.087, 5.711], [-12.189, 8.087, 5.711], [-1.865, 6.107, 5.634], [-10.022, 6.107, 5.634], [-6.05, 0.064, 5.914], [-14.206, 0.064, 5.914], [-2.015, 8.111, 5.94], [-10.172, 8.111, 5.94], [-2.015, 4.103, 5.939], [-10.172, 4.103, 5.939], [-6.05, 4.012, 5.914], [-14.206, 4.012, 5.914], [-2.011, 2.037, 6.118], [-10.167, 2.037, 6.118], [-8.111, 0.047, 6.132], [-16.268, 0.047, 6.132], [-8.111, 4.029, 6.132], [-16.268, 4.029, 6.132], [-6.13, 6.108, 6.062], [-14.287, 6.108, 6.062], [-4.105, 6.106, 7.646], [-12.262, 6.106, 7.646], [-16.299, 6.106, 7.68], [-8.143, 6.106, 7.68], [-5.843, 3.756, 7.849], [-13.999, 3.756, 7.849], [-5.844, 0.319, 7.849], [-14.0, 0.319, 7.849], [-2.254, 7.852, 7.866], [-10.41, 7.852, 7.866], [-2.255, 4.36, 7.866], [-10.411, 4.36, 7.866], [-8.049, 2.038, 7.774], [-16.205, 2.038, 7.774], [-3.907, 2.037, 7.86], [-12.064, 2.037, 7.86], [-1.764, 2.035, 9.518], [-9.921, 2.035, 9.518], [-8.105, 4.385, 9.659], [-16.262, 4.385, 9.659], [-8.106, 7.824, 9.66], [-16.262, 7.824, 9.66], [-5.722, 6.105, 9.631], [-13.878, 6.105, 9.631], [-1.977, 0.008, 9.923], [-10.134, 0.008, 9.923], [-6.075, 0.005, 9.916], [-14.231, 0.005, 9.916], [-6.074, 4.066, 9.916], [-14.231, 4.066, 9.916], [-1.978, 4.063, 9.923], [-10.134, 4.063, 9.923], [-6.416, 2.035, 10.115], [-14.573, 2.035, 10.115], [-4.029, 0.302, 10.154], [-12.185, 0.302, 10.154], [-4.029, 3.768, 10.154], [-12.185, 3.768, 10.154], [-2.215, 6.104, 10.237], [-10.372, 6.104, 10.237], [-0.01, 6.107, 11.783], [-8.194, 6.102, 11.796], [-4.164, 6.101, 11.78], [-12.283, 6.109, 11.874], [-1.699, 3.757, 11.919], [-9.918, 3.779, 11.968], [-1.687, 0.292, 11.922], [-9.919, 0.305, 11.967], [-6.328, 7.832, 11.924], [-14.426, 7.856, 11.973], [-6.329, 4.36, 11.926], [-14.418, 4.37, 11.97], [-3.905, 2.032, 11.964], [-12.078, 2.038, 12.007], [-8.035, 2.038, 12.04], [-16.164, 2.033, 12.062], [-5.78, 2.025, 13.684], [-13.95, 2.045, 13.748], [-4.013, 4.357, 13.637], [-12.168, 4.396, 13.9], [-4.012, 7.849, 13.627], [-12.17, 7.829, 13.891], [-1.642, 6.096, 13.759], [-9.783, 6.114, 13.786], [-6.051, 8.118, 13.951], [-14.232, 8.127, 14.042], [-6.053, 4.076, 13.956], [-14.232, 4.105, 14.039], [-1.984, -0.012, 13.942], [-10.117, 0.02, 14.032], [-1.984, 4.067, 13.937], [-10.114, 4.072, 14.032], [-2.262, 2.025, 14.089], [-10.494, 2.046, 14.216], [-8.066, 0.335, 14.193], [-16.266, 0.289, 14.211], [-8.069, 3.733, 14.19], [-16.263, 3.784, 14.184], [-6.304, 6.095, 14.252], [-14.478, 6.116, 14.368], [-4.09, 6.089, 15.711], [-12.176, 6.126, 15.949], [-0.172, 6.115, 15.929], [-8.183, 6.134, 15.922], [-5.702, 3.837, 15.979], [-14.145, 3.819, 16.098], [-5.697, 0.156, 15.981], [-14.127, 0.294, 16.099], [-2.296, 7.899, 15.97], [-10.147, 7.904, 16.086], [-2.278, 4.224, 15.973], [-10.145, 4.351, 16.086], [-7.876, 2.041, 16.015], [-16.244, 2.06, 15.992], [-4.001, 2.018, 15.797], [-12.269, 2.065, 16.0], [-4.013, 13.82, 18.745], [-3.977, 9.728, 18.765], [-5.45, 8.095, 17.878], [-6.262, 14.314, 18.896], [-5.45, 12.14, 17.883], [-6.239, 10.23, 18.975], [-7.602, 8.219, 18.828], [-8.688, 14.306, 18.971], [-7.583, 12.284, 18.83], [-8.702, 10.252, 18.945], [-9.908, 8.152, 17.971], [-10.958, 14.3, 18.978], [-9.908, 12.273, 17.966], [-10.952, 10.238, 18.92], [-12.15, 8.206, 18.875], [-13.353, 14.308, 18.921], [-12.157, 12.276, 18.877], [-13.349, 10.231, 18.996], [-14.4, 8.208, 17.971], [-15.604, 14.334, 18.914], [-14.404, 12.22, 17.977], [-15.618, 10.225, 18.988], [-16.747, 8.216, 18.823], [-18.052, 14.3, 18.972], [-16.698, 12.289, 18.834], [-18.058, 10.255, 18.904], [-2.562, 8.04, 17.87], [-2.531, 12.196, 17.864], [-3.979, 7.674, 19.929], [-3.996, 11.754, 19.894], [-5.093, 9.677, 20.985], [-6.204, 7.67, 20.863], [-5.106, 13.754, 20.966], [-6.201, 11.736, 20.886], [-7.447, 9.673, 20.989], [-8.617, 7.629, 20.912], [-7.442, 13.744, 20.984], [-8.613, 11.698, 20.904], [-9.796, 9.626, 20.952], [-10.946, 7.627, 20.885], [-9.794, 13.693, 20.979], [-10.945, 11.694, 20.868], [-12.142, 9.652, 21.002], [-13.351, 7.625, 20.872], [-12.154, 13.723, 21.002], [-13.349, 11.698, 20.894], [-14.502, 9.624, 20.99], [-15.682, 7.631, 20.882], [-14.505, 13.696, 20.94], [-15.679, 11.696, 20.916], [-16.858, 9.673, 20.986], [-18.094, 7.664, 20.898], [-16.846, 13.743, 20.986], [-18.09, 11.74, 20.866], [-2.878, 9.688, 20.973], [-2.891, 13.739, 20.982], [-3.992, 14.386, 23.028], [-3.992, 10.317, 23.028], [-5.157, 8.282, 23.028], [-6.322, 14.386, 23.028], [-5.157, 12.352, 23.028], [-6.322, 10.317, 23.028], [-7.488, 8.282, 23.028], [-8.653, 14.386, 23.028], [-7.488, 12.352, 23.028], [-8.653, 10.317, 23.028], [-9.818, 8.282, 23.028], [-10.983, 14.386, 23.028], [-9.818, 12.352, 23.028], [-10.983, 10.317, 23.028], [-12.148, 8.282, 23.028], [-13.314, 14.386, 23.028], [-12.148, 12.352, 23.028], [-13.314, 10.317, 23.028], [-14.479, 8.282, 23.028], [-15.644, 14.386, 23.028], [-14.479, 12.352, 23.028], [-15.644, 10.317, 23.028], [-16.809, 8.282, 23.028], [-17.974, 14.386, 23.028], [-16.809, 12.352, 23.028], [-17.974, 10.317, 23.028], [-2.827, 8.282, 23.028], [-2.827, 12.352, 23.028], [-3.992, 7.604, 25.031], [-3.992, 11.673, 25.031], [-5.157, 9.638, 25.031], [-6.322, 7.604, 25.031], [-5.157, 13.708, 25.031], [-6.322, 11.673, 25.031], [-7.488, 9.638, 25.031], [-8.653, 7.604, 25.031], [-7.488, 13.708, 25.031], [-8.653, 11.673, 25.031], [-9.818, 9.638, 25.031], [-10.983, 7.604, 25.031], [-9.818, 13.708, 25.031], [-10.983, 11.673, 25.031], [-12.148, 9.638, 25.031], [-13.314, 7.604, 25.031], [-12.148, 13.708, 25.031], [-13.314, 11.673, 25.031], [-14.479, 9.638, 25.031], [-15.644, 7.604, 25.031], [-14.479, 13.708, 25.031], [-15.644, 11.673, 25.031], [-16.809, 9.638, 25.031], [-17.974, 7.604, 25.031], [-16.809, 13.708, 25.031], [-17.974, 11.673, 25.031], [-2.827, 9.638, 25.031], [-2.827, 13.708, 25.031]]}, "notes_on_the_results": {"warnings": ["The first layer has been pulled out of shape. For 1 of its 28 Co, the nearest atom of the film's other layers is 3.15 Å away, against 2.41 Å as it was laid. Parting the film just behind that layer wasn't calculated."]}, "run_times": ["search of a film's placings with PET-MAD (232 atoms): 193 s on 16 vCPUs (Intel Xeon).", "r²SCAN+rVV10 relaxation of a slab, 4 runs (112 to 232 atoms): 159 to 3,887 s each on 60 vCPUs (AMD EPYC).", "r²SCAN+rVV10 relaxation of a slab, 2 runs (120 atoms): 115 to 795 s each on 16 vCPUs (AMD EPYC, Intel Xeon).", "r²SCAN+rVV10 levels of a slab (232 atoms): 398 s on 60 vCPUs (AMD EPYC)."]}